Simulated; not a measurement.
{"formula": "Zn2TeSe", "space_group": "I-42d", "property": "point defect", "of": {"defect": "Se on Te's site"}, "method": {"name": "r²SCAN+rVV10 supercell at one k-point, searched from several starting structures in PBEsol, corrected for its size, and set against HSE06's band edges", "program": "VASP 6.6.1, with our DFT code for the band edges and the permittivity, and pydefect 0.10.1 for the correction", "known_error": "This sort of defect wasn't checked systematically, but donors' levels deeper than 0.1 eV were 0.4 eV from measured ones on average, and anion vacancies' 0.6 eV; formation energies were 0.5 eV off for Schottky and Frenkel pairs, nearly all in halides, and a like calculation of neutral oxygen vacancies was 0.8 eV off."}, "notes": ["Charges from +2 to −2 were calculated, in a supercell of 48 atoms whose images lie 11.0 Å apart. There, at one mean-value k-point, away from Γ, VASP relaxed 14 defect structures with PBEsol, and then, with r²SCAN+rVV10, the best at each charge that the defect held. A relaxation stops, often at its first step in the second functional, once it is predicted to gain under 4 meV more in the first or 8 meV in the second, and that gain is counted. One that runs out of steps may have up to 50 meV left. The size correction (after Kumagai and Oba) uses a static permittivity of 10.0.", "An electron that might trap itself beside it wasn't sought. Only the nearest neighbours are listed, so longer bonds may be left out.", "The remaining notes are on the crystal's structure and ground state.", "The gap in r²SCAN+rVV10 is typically 20 to 30% too narrow, by our tests.", "With spin–orbit coupling a gap in r²SCAN+rVV10 is usually too narrow, so it needn't be nearer the real one than the gap without."], "values": {"host_band_gap_eV": 2.28, "stable_charges": [0], "transition_levels": [], "formation_energy_with_fermi_level_at_valence_band_top_eV": {"0": 0.03}, "formation_energy_with_fermi_level_in_mid_gap_eV": 0.03, "growth_for_these_energies": {"favours_the_defect": "most", "chemical_potentials_from_elements_at_0_K_eV": {"Se": -1.66, "Te": -1.07}, "in_equilibrium_with": ["the phases into which the crystal would decompose, in its place", "solid ZnSe from the Materials Project", "solid ZnTe from the Materials Project"]}}, "structure": {"cell": {"a": 5.861, "c": 11.712}, "sites": [["Zn", "8d", 0.274, 0.25, 0.125], ["Te", "4a", 0, 0, 0], ["Se", "4b", 0, 0, 0.5]], "relaxed_in": "r²SCAN+rVV10", "starting_structure": "a calculated one from the Alexandria database"}, "ground_state": {"method": "r²SCAN+rVV10", "program": "our DFT code", "energy_above_hull_meV_per_atom": 14, "magnetic_order": "none"}, "notes_on_the_results": {"notes": ["Aligned by the mean electrostatic potential, HSE06's valence-band top lies 0.28 eV below r²SCAN+rVV10's, and its conduction-band bottom 0.24 eV above r²SCAN+rVV10's, whose gap is 1.77 eV with the supercell's settings. These values leave out spin–orbit coupling, which narrows the ground state's gap by 0.19 eV. Unless it is said below, a deep level stays put while those edges move, so its depth changes by that edge's shift.", "The defect is neutral at every Fermi level, with no level in the gap.", "At a charge of 0, it has 4 Zn at 2.49 Å, where Te had 4 Zn at 2.62 Å.", "These energies put the crystal 14 meV per atom above its competing phases of other formulas, which is within the functional's error, so it is taken as level with them, which narrows the chemical potentials' range or fixes them.", "The remaining notes are on the crystal's structure and ground state.", "An estimate puts this formula's other structure higher. It rests on a stored DFT result in our DFT code's r²SCAN, shifted by a fit to the scale of our DFT code's r²SCAN+rVV10. Only the shift depends on a structure that a learned potential relaxed."]}, "run_times": {"this_property": ["Our DFT code, r²SCAN single point, 2 runs (8 atoms): 8 s (75 k-points) and 12 s (200 k-points) on 4 vCPUs (AMD EPYC).", "Our DFT code, r²SCAN single point with band energies, 3 runs (8 atoms): from 9 s (75 k-points, bands at 13 k-points) to 35 s (75 k-points, bands at 49 k-points) on 4 vCPUs, summing to 61 s.", "Our DFT code, HSE06 single point with band energies (8 atoms, 75 k-points, bands at 1 k-point): 37 s on 16 vCPUs (AMD EPYC).", "Our DFT code, r²SCAN DFPT Γ-point phonons, permittivity and Born charges with their ground state (8 atoms, 75 k-points, 7×7×7 k-mesh for the density and further k-points of its own for the field's response): 44 s on 16 vCPUs (AMD EPYC).", "pydefect, finite-size charge corrections, 11 runs: 2 to 3 s each on 4 vCPUs, summing to 25 s.", "Its runs, timed or not, include those on the perfect crystal, and any on an element, but not those behind its hull of competing phases."]}}